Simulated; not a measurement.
{"formula": "Sr3Ca4Bi4", "space_group": "Immm", "property": "band gap", "method": {"name": "HSE06, without phonons or spin–orbit coupling", "program": "dft", "known_error": "In our tests HSE06 closed several narrow gaps, of up to 0.3 eV, and an optical one of 0.75 eV. A zero can also be false where the real crystal has a lower symmetry."}, "caution": "The crystal's structure or ground state is in some doubt; see the notes after the results.", "structure": {"cell": {"a": 4.698, "b": 9.695, "c": 17.208}, "sites": [["Sr", "2a", 0, 0, 0], ["Sr", "4j", 0.5, 0, 0.3955], ["Ca", "8l", 0, 0.3023, 0.3254], ["Bi", "4h", 0, 0.2218, 0.5], ["Bi", "4i", 0, 0, 0.2354]], "relaxed_in": "r²SCAN+rVV10", "starting_structure": "a calculated one from the Alexandria database"}, "values": {"band_gap_eV": 0.0, "sizes_of_the_largest_moments_within_atomic_spheres_μB": {"Sr": 0.1}}, "ground_state": {"method": "r²SCAN+rVV10", "program": "dft", "energy_above_hull_meV_per_atom": 102, "band_gap_eV": 0.0, "band_gap_with_spin_orbit_eV": 0.0, "magnetic_order": "ferromagnetic", "kind_of_order_is_decided_in_this_method": false}, "notes_on_the_results": {"notes": ["Neither spin has a gap at the Fermi level in HSE06.", "The remaining notes are on the crystal's structure and ground state.", "DFT often gives a metal weak moments that the real one lacks, so this one's may not be real."]}, "run_times": {"this_property": ["HSE06 single point with band energies (11 atoms, 48 k-points, bands at 6 k-points, spin-polarised): 43 s on 16 vCPUs (AMD EPYC)."]}}